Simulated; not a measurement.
{"formula": "LaLuO3", "space_group": "R-3", "property": "elastic stiffness", "method": {"name": "r²SCAN, from the stresses under strains of about 1% with the atoms relaxed, at 0 K", "program": "dft", "known_error": "In our tests of r²SCAN on semiconductors and insulators without moments, the bulk modulus was typically 6% from the measured one (167 crystals), and the shear modulus 4%, mostly too high (57)."}, "notes": ["The constants are the independent ones, in Voigt's notation, with x along a and y in the plane of a and b.", "The first three moduli are a polycrystal's, as Hill's means of Reuss's and Voigt's bounds, and they give the sound speeds and the Debye temperature. The hydrostatic bulk modulus is a single crystal's, in the limit of zero pressure. The minimum conductivity is Cahill's estimate of what vibrations alone would carry in the same solid fully disordered, at high temperature, and isn't the crystal's.", "An elastically stable crystal can still have unstable vibrations.", "The remaining notes are on the crystal's structure and ground state.", "The gap in r²SCAN is typically 20 to 30% too narrow, by our tests."], "caution": "The crystal's structure or ground state is in some doubt; see the notes after the results.", "structure": {"cell": {"a": 5.89, "c": 15.474}, "sites": [["La", "6c", 0, 0, 0.1321], ["Lu", "6c", 0, 0, 0.3516], ["O", "18f", 0.0273, 0.3038, 0.2538]], "relaxed_in": "r²SCAN", "starting_structure": "a calculated one from the Open Quantum Materials Database"}, "values": {"bulk_modulus_GPa": 131, "shear_modulus_GPa": 49.7, "young_modulus_GPa": 132, "poisson_ratio": 0.33, "elastically_stable": true, "elastic_constants_GPa": {"C11": 235, "C12": 127, "C13": 88.5, "C33": 152, "C44": 49.2, "C14": 7.0, "C15": 11.7}, "density_g_per_cm3": 7.75, "hydrostatic_bulk_modulus_GPa": 126, "bulk_modulus_bounds_GPa": [126, 137], "shear_modulus_bounds_GPa": [47.7, 51.6], "universal_anisotropy_index": 0.48, "bulk_over_shear_modulus": 2.64, "young_moduli_along_x_y_z_GPa": [144, 144, 108], "linear_compressibilities_along_x_y_z_per_TPa": [1.61, 1.61, 4.71], "longitudinal_sound_speed_km_per_s": 5.05, "transverse_sound_speed_km_per_s": 2.53, "mean_sound_speed_km_per_s": 2.84, "debye_temperature_K": 339, "minimum_lattice_thermal_conductivity_W_per_m_K": 0.9}, "ground_state": {"method": "r²SCAN", "program": "dft", "energy_above_hull_meV_per_atom": 74, "magnetic_order": "none"}, "notes_on_the_results": {"notes": ["The remaining notes are on the crystal's structure and ground state.", "The crystal lies 74 meV per atom above another structure of this formula, one from the Materials Project in space group Pnma."]}, "run_times": {"this_property": ["r²SCAN relaxation in a fixed cell for the elastic constants, 4 runs (10 atoms, 5×5×5 k-mesh): from 16 s to 24 s (both of those: 4 steps) on 16 vCPUs (Intel Xeon), summing to 81 s.", "r²SCAN relaxation in a fixed cell for the elastic constants (10 atoms, 5×5×5 k-mesh, 2 steps): 18 s on 4 vCPUs (Intel Xeon).", "Together these used 23 vCPU-minutes."]}}